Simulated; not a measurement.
{"formula": "PbMn3Br8", "space_group": "R-3m", "property": "electric field gradients and quadrupole couplings", "method": {"name": "r²SCAN+U+rVV10 (U = 1.7 eV on Mn)", "program": "dft", "known_error": "In our tests on 74 crystals, none a known magnet or with a U, 83 quadrupole couplings lay typically 10% from the measured ones, but small ones can be far off, and in four salts with nearly degenerate d orbitals Fe's Mössbauer splittings were mostly 1.6 to 3 times too large."}, "notes": ["The gradients are for atoms at rest. Vzz is the tensor's principal value of largest size. A coupling is the size of eQVzz/h, for the isotope's tabulated quadrupole moment Q (Stone, IAEA, INDC(NDS)-0833, 2021). A site's number counts its element's sites in the structure's order.", "Spin–orbit coupling is left out, which can move the gradients at and beside Pb. In our tests it moved some heavy elements' by next to nothing, and Bi's in Bi₂Se₃ by over half.", "We haven't compared a gradient at Pb with measurement, so the known error doesn't cover it.", "The gradients are those of the magnetic state, whose order, uneven filling of the orbitals or slight distortion can give a site a gradient or an asymmetry that the structure's symmetry forbids. Where it makes a site's atoms differ, the largest is given. An NQR line leaves out the hyperfine field of that order, which would split it.", "The remaining notes are on the crystal's structure and ground state.", "In our tests on five chlorides and bromides, the gap in r²SCAN with a U was up to 1.5 eV too narrow.", "With spin–orbit coupling a gap in r²SCAN+U+rVV10 is usually too narrow, so it needn't be nearer the real one than the gap without.", "r²SCAN+U+rVV10 can choose the wrong magnetic order, or give one to a crystal that really has none."], "caution": "Some of these results are doubtful; see the notes after them.", "structure": {"cell": {"a": 8.039, "c": 18.783}, "sites": [["Pb", "3a", 0, 0, 0], ["Mn", "9e", 0.5, 0, 0], ["Br", "6c", 0, 0, 0.2535], ["Br", "18h", 0.1521, 0.8479, 0.5841]], "relaxed_in": "r²SCAN+U+rVV10 (U = 1.7 eV on Mn)", "starting_structure": "a calculated one from the Alexandria database"}, "values": {"sites": {"Pb": {"Vzz_1e21_V_per_m2": 6.5, "asymmetry": 0.0}, "Mn": {"Vzz_1e21_V_per_m2": -1.26, "asymmetry": 0.94, "isotope": "55Mn", "quadrupole_coupling_size_MHz": 10.1, "highest_NQR_line_MHz": 2.69}, "Br1": {"Vzz_1e21_V_per_m2": -7.13, "asymmetry": 0.0, "Vzz_axis": "along c", "isotope": "79Br", "quadrupole_coupling_size_MHz": 53.2, "highest_NQR_line_MHz": 26.6}, "Br2": {"Vzz_1e21_V_per_m2": 5.38, "asymmetry": 0.08, "Vzz_axis": "at right angles to c", "isotope": "79Br", "quadrupole_coupling_size_MHz": 40.2, "highest_NQR_line_MHz": 20.1}}}, "ground_state": {"method": "r²SCAN+U+rVV10", "program": "dft", "energy_above_hull_meV_per_atom": 38, "magnetic_order": "antiferromagnetic"}, "notes_on_the_results": {"notes": ["By Löwdin's projections, Br1's p orbital along the axis of Vzz holds 1.89 electrons, and the two across it 1.86 each on average; Br2's p orbital along the axis of Vzz holds 1.84 electrons, and the two across it 1.83 each on average. These counts move charge from anions to cations, so they compare only between sites with like neighbours, and to about 0.03 electron. In our tests an imbalance of under 0.2 electron followed the gradient poorly.", "Where the asymmetry is near 1, Vzz's sign and axis say little.", "The remaining notes are on the crystal's structure and ground state.", "The crystal's relaxation began in space group C2/m with 12 atoms in the primitive cell, and ended within 0.03 Å of the higher symmetry of space group R-3m."]}, "run_times": {"this_property": ["r²SCAN+U+rVV10 single point with electric field gradients (24 atoms, 64 k-points, spin-polarised): 48 s on 16 vCPUs (Intel Xeon).", "r²SCAN+U+rVV10 single point (24 atoms, 64 k-points, spin-polarised): 53 s on 16 vCPUs (Intel Xeon).", "Together these used 27 vCPU-minutes."]}}